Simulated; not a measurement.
{"formula": "BaLa2Ta2N6", "space_group": "I4/mmm", "property": "shifts of the vibrations at Γ with pressure", "method": {"name": "harmonic modes at Γ, from force constants by perturbation theory in r²SCAN, in cells with 2% less and more volume, with the shape and atoms relaxed", "program": "The DFT code, with our own scripts for the modes and their slopes", "known_error": "In our only test on a metal, Sb, the slope was nearly twice the measured one, while in 14 insulators without moments, half of 62 measured slopes, all under 10 cm⁻¹ per GPa, were met within 0.4."}, "notes": ["A Grüneisen parameter is −d ln ν/d ln V, and a slope is that times the frequency over the bulk modulus, both at zero pressure and 0 K.", "In our tests, two codes' Grüneisen parameters differed by up to 0.15 for lines above 170 cm⁻¹, and mostly by up to 0.4 for those from 90 to 150, and none under 90 was compared. For a line near 90 cm⁻¹ that pressure softens fast, they were −5.9 and −4.4.", "In our tests on 20 non-magnetic metals in r²SCAN, 1.5 times the k-points along each axis changed the highest line's Grüneisen parameter by 3% or less in 18, and by 10 and 14% in the other two.", "The k-points can move a metal's low modes far: in our tests a denser mesh raised one by half in one metal, and made a large imaginary one real in another.", "The values leave out spin–orbit coupling."], "caution": "Some of these results are doubtful; see the notes after them.", "values": {"highest_mode_slope_cm-1_per_GPa": 2.3, "highest_mode_gruneisen_parameter": 0.38, "least_gruneisen_parameter_of_modes_from_50_cm-1": 0.38, "modes": [{"frequency_cm-1": 64, "symmetry": "Eg", "allowed_in": "Raman", "gruneisen_parameter": 1.4, "slope_cm-1_per_GPa": 0.7, "kinetic_energy_and_motion": "Ta 53%, La 43%"}, {"frequency_cm-1": 93, "symmetry": "Eu", "allowed_in": "infrared", "gruneisen_parameter": 2.6, "slope_cm-1_per_GPa": 1.8, "kinetic_energy_and_motion": "Ba 76%, La 19%"}, {"frequency_cm-1": 125, "symmetry": "A2u", "allowed_in": "infrared", "gruneisen_parameter": 4.1, "slope_cm-1_per_GPa": 3.9, "kinetic_energy_and_motion": "Ba 70%, Ta 22%"}, {"frequency_cm-1": 130, "symmetry": "A1g", "allowed_in": "Raman", "gruneisen_parameter": 2.2, "slope_cm-1_per_GPa": 2.1, "kinetic_energy_and_motion": "Ta 74%, La 15%"}, {"frequency_cm-1": 131, "symmetry": "Eg", "allowed_in": "Raman", "gruneisen_parameter": 1.9, "slope_cm-1_per_GPa": 1.9, "kinetic_energy_and_motion": "La 53%, Ta 37%"}, {"frequency_cm-1": 135, "symmetry": "Eu", "allowed_in": "infrared", "gruneisen_parameter": 1.7, "slope_cm-1_per_GPa": 1.7, "kinetic_energy_and_motion": "La 46%, Ta 42%"}, {"frequency_cm-1": 161, "symmetry": "A2u", "allowed_in": "infrared", "gruneisen_parameter": 1.4, "slope_cm-1_per_GPa": 1.6, "kinetic_energy_and_motion": "La 66%"}, {"frequency_cm-1": 163, "symmetry": "A1g", "allowed_in": "Raman", "gruneisen_parameter": 1.3, "slope_cm-1_per_GPa": 1.6, "kinetic_energy_and_motion": "La 84%, Ta 15%"}, {"frequency_cm-1": 189, "symmetry": "Eu", "allowed_in": "infrared", "gruneisen_parameter": 4.15, "slope_cm-1_per_GPa": 5.9, "kinetic_energy_and_motion": "N 89%"}, {"frequency_cm-1": 198, "symmetry": "Eg", "allowed_in": "Raman", "gruneisen_parameter": 4.15, "slope_cm-1_per_GPa": 6.1, "kinetic_energy_and_motion": "N 93%; stretches Ta–N"}, {"frequency_cm-1": 271, "symmetry": "Eu", "allowed_in": "infrared", "gruneisen_parameter": 0.5, "slope_cm-1_per_GPa": 1.0, "kinetic_energy_and_motion": "N 91%"}, {"frequency_cm-1": 299, "symmetry": "B2u", "allowed_in": "neither Raman nor infrared", "gruneisen_parameter": 1.05, "slope_cm-1_per_GPa": 2.4, "kinetic_energy_and_motion": "N 100%"}, {"frequency_cm-1": 307, "symmetry": "Eg", "allowed_in": "Raman", "gruneisen_parameter": 0.44, "slope_cm-1_per_GPa": 1.0, "kinetic_energy_and_motion": "N 93%"}, {"frequency_cm-1": 320, "symmetry": "B1g", "allowed_in": "Raman", "gruneisen_parameter": 1.17, "slope_cm-1_per_GPa": 2.8, "kinetic_energy_and_motion": "N 100%"}, {"frequency_cm-1": 405, "symmetry": "A2u", "allowed_in": "infrared", "gruneisen_parameter": 0.4, "slope_cm-1_per_GPa": 1.2, "kinetic_energy_and_motion": "N 82%, Ta 17%"}, {"frequency_cm-1": 462, "symmetry": "A1g", "allowed_in": "Raman", "gruneisen_parameter": 0.64, "slope_cm-1_per_GPa": 2.2, "kinetic_energy_and_motion": "N 94%"}, {"frequency_cm-1": 583, "symmetry": "Eu", "allowed_in": "infrared", "gruneisen_parameter": 1.4, "slope_cm-1_per_GPa": 6.1, "kinetic_energy_and_motion": "N 100%; stretches Ta–N"}, {"frequency_cm-1": 583, "symmetry": "Eg", "allowed_in": "Raman", "gruneisen_parameter": 1.39, "slope_cm-1_per_GPa": 6.1, "kinetic_energy_and_motion": "N 100%; stretches Ta–N"}, {"frequency_cm-1": 794, "symmetry": "A2u", "allowed_in": "infrared", "gruneisen_parameter": 0.51, "slope_cm-1_per_GPa": 3.1, "kinetic_energy_and_motion": "N 96%; stretches Ta–N"}, {"frequency_cm-1": 796, "symmetry": "A1g", "allowed_in": "Raman", "gruneisen_parameter": 0.38, "slope_cm-1_per_GPa": 2.3, "kinetic_energy_and_motion": "N 95%; stretches Ta–N"}], "bulk_modulus_GPa": 134, "percent_change_of_axes_for_1_percent_of_volume": {"a": 0.27, "c": 0.45}}, "structure": {"cell": {"a": 4.103, "c": 21.107}, "sites": [["Ba", "2a", 0, 0, 0], ["La", "4e", 0, 0, 0.1812], ["Ta", "4e", 0, 0, 0.3895], ["N", "4e", 0, 0, 0.2997], ["N", "8g", 0, 0.5, 0.0963]], "relaxed_in": "r²SCAN", "starting_structure": "a calculated one, made by putting other elements into a structure from the Materials Project or the Crystallography Open Database and relaxing it with the learned potential PET-OMat"}, "ground_state": {"method": "r²SCAN", "program": "dft", "energy_above_hull_meV_per_atom": 25, "magnetic_order": "none"}, "notes_on_the_results": {"notes": ["If it's really a metal, free electrons largely hide the infrared lines.", "A separate calculation of its harmonic spectrum, by frozen waves, found no imaginary mode at its own wavevectors.", "The remaining notes are on the crystal's structure and ground state.", "The ground state's bands, in r²SCAN, touch or overlap only slightly, and that functional can close a real gap."]}, "run_times": {"this_property": ["r²SCAN relaxation in a fixed cell, 5 runs (11 atoms, 576 k-points): from 6 s (3 steps) to 26 s (6 steps) on 16 vCPUs, summing to 80 s.", "r²SCAN DFPT Γ-point phonons with their ground state, 3 runs (11 atoms, 576 k-points): 10 to 22 min each on 16 vCPUs, summing to 42 min.", "Together these used 12 vCPU-hours."]}}